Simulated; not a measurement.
{"formula": "HoPtSi", "space_group": "Pnma", "property": "optical response and colour of a metal", "method": {"name": "r²SCAN", "program": "our DFT code", "known_error": "In our tests on 21 metals, its reflectance near 633 nm missed the measured one by 4 percentage points in the median, but by 19 to 28 in copper, TiN and AuAl₂, and in an earlier test by 38 in VN."}, "notes": ["The spectrum is that of independent particles, without local fields or spin–orbit coupling. The free electrons' damping isn't calculated, but taken as 0.1 eV. The transitions between bands are smeared by 0.1 eV, and their lifetimes, which would smooth peaks and dips, are left out.", "A reflectance is a flat surface's at normal incidence, and the colour is that of its mirror reflection in daylight. They and ε are means over polarisations. The film is free-standing and has that mean ε, and the sunlight is AM1.5G. The sphere is far smaller than the wavelength, and a value for a range is a mean over photon energy.", "The 4f electrons of Ho are held in the core, so every transition from or to them is missing.", "The lowest plasmon is taken as the first energy at which ε₁ rises through zero with an ε₂ under 2, or under 5 if that zero is sharp. The strongest peak of energy loss can lie far higher. Over 8 eV ε₁ often grazes zero, so the plasmon can be many eV wide, and another zero could have counted. Its energy hasn't been tested against measurement.", "The remaining notes are on the crystal's structure and ground state.", "A real form can lie above another if it is made at high pressure or temperature. DFT can also misrank two forms, as r²SCAN puts rutile above anatase, and hcp Co above bcc.", "Ho is calculated as trivalent, with its 4f electrons held in the core, so their moment and levels are left out. Its PAW file is pslibrary's, regenerated with an added f projector that was set by agreement with VASP.", "The ground state's values with spin–orbit coupling are our DFT code's without it, plus the changes that VASP finds in r²SCAN, since our DFT code can't add it with our PAW files that hold 4f electrons in the core."], "values": {"unscreened_plasma_energy_of_free_electrons_eV": 4.21, "least_unscreened_plasma_energy_over_polarisations_eV": 3.49, "polarisation_of_plasmon_and_onset": "along b", "lowest_plasmon_eV": 16.86, "interband_onset_eV": null, "reflectance_percent": {"450 nm": 39, "550 nm": 45, "633 nm": 45, "650 nm": 45}, "permittivity_at_633_nm": {"ε1": 2.0, "ε2": 14}, "interband_ε2": {"0.5 eV": 37, "0.75 eV": 24, "1 eV": 18, "1.25 eV": 17, "1.5 eV": 20, "2 eV": 14, "3 eV": 12, "5 eV": 9.0}, "colour_CIELAB": {"L*": 72, "a*": -1, "b*": 5, "C*": 6}, "sunlight_absorbed_by_an_opaque_piece_percent": 49, "daylight_through_a_10_nm_film_percent": 34, "width_of_hyperbolic_range_eV": 0.0, "absorption_of_a_small_sphere_in_water_um2_per_um3": {"400 to 700 nm": 17, "700 to 1350 nm": 7.8}, "mean_interband_ε2_from_800_to_2500_nm": 22}, "structure": {"cell": {"a": 6.96, "b": 4.258, "c": 7.412}, "sites": [["Ho", "4c", 0.0038, 0.25, 0.2013], ["Pt", "4c", 0.2998, 0.25, 0.915], ["Si", "4c", 0.1868, 0.25, 0.5882]], "relaxed_in": "r²SCAN", "starting_structure": "a calculated one from the Materials Project"}, "ground_state": {"method": "r²SCAN", "program": "our DFT code", "energy_above_hull_meV_per_atom": 8, "magnetic_order_without_4f_moments": "none"}, "notes_on_the_results": {"notes": ["The free electrons' plasma energy is 4.21 eV (3.5 along a, 5.1 along b and 3.8 along c). The plasmon is given for light polarised along b, where the crystal conducts best. That polarisation's ε₁ first rises through zero at 1.76 eV, but with an ε₂ of 9.9 that is too damped to count as a plasmon. The lowest zero that is sharp, or has little loss, is the plasmon at 16.86 eV.", "For light polarised along b, the ε₂ of the transitions between bands is already over 1 at 0.3 eV, the lowest energy that is looked at, so no onset is given. A clear window, in which it stays under 1 just above the plasmon, is looked for only where the plasmon lies under 5 eV.", "At 633 nm, by axis, ε is −0.32 + 21i along a, 1.3 + 11i along b and 5.1 + 11i along c. Depending on the polarisation, it reflects 55% along a, 42% along b and 38% along c, a contrast of 17 points.", "The absorption of a small sphere of it in water has no strong, clear peak between 0.5 and 5 eV, but rises to 44 μm² per μm³ by 5 eV. The sphere's plasmon needs ε₁ near −3.5 and a small ε₂.", "From 0.82 eV to 2.84 eV, ε₁ is negative for one polarisation and positive for another, and that is the widest of several such stretches. But to count as hyperbolic it has to be larger in size than ε₂ in both, and no such range is 0.05 eV wide. Within that stretch it comes nearest at 1.15 eV, where ε is 15 + 18i along a, −13 + 16i along b and −5.8 + 17i along c.", "The remaining notes are on the crystal's structure and ground state.", "The crystal lies 8 meV per atom above another structure of this formula, one from Alexandria in space group Imm2."]}, "run_times": {"this_property": ["Our DFT code, r²SCAN single point with independent-particle optics (12 atoms, 280 k-points, 105 empty bands): 53 min on 4 vCPUs (AMD EPYC)."]}}